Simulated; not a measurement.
{"material": "amorphous Hf₀.₉Lu₀.₁O₁.₉₅ on monolayer MoTe₂", "family": "amorphous insulators on monolayer channels", "design": {"channel": "MoTe2", "host": "Hf", "guest": "Lu", "share": 0.1, "nitrogen": 0}, "what": "one cell of amorphous Hf₀.₉Lu₀.₁O₁.₉₅", "formula": "Hf32Lu4O70", "method": "Quenched from the melt with the learned potential PET-MAD, which also gave the vibrations, and relaxed with its cell in r²SCAN (our DFT code). The gap with vibrations is from one snapshot, so its difference from the gap at rest is noisy. A gap is at Γ. It passes over one filled level for every 20 anions, and up to as many empty ones that are spread over fewer than ten atoms. The optical permittivity is from r²SCAN in VASP.", "check_against_measurements": {"summary": "This method failed its check, against 20 barriers for holes by photoemission on MoS₂ and WS₂ of one or more layers. A change of insulator was 1.31 eV off (root mean square), where 0.5 was allowed and predicting no change gives 1.28. The values were 1.0 eV off, and the worst, one each of TiO₂ and ZnO, 2.5 eV. Three changes of channel on silica were 0.95 eV off, against 0.57. Six conduction edges by internal photoemission were from 0.4 eV too low to 1.4 eV too high. These figures are from before hydrogen was tethered to the anions in the melt. The channel's gap, which the barrier for electrons subtracts, is unchecked, as are the density, the permittivity and the bonds.", "properties": {}}, "caveats": ["By our own rule, a cell is partly crystallised if its cations' strongest Bragg peak is over half a perfect crystal's. Glassy ones have 0.15 to 0.4 of it, and some lie between.", "The hybrid's gaps of these glasses can miss those of real films by about 2 eV either way. Silica's is 9.9 eV against a measured 8.9 (Afanas'ev and Stesmans, 2000)."], "quench_ps": 13.8, "partly_crystallised": false, "density_g_cm3": 9.03, "optical_permittivity_zz": 4.084, "gap_ev": {"r2scan": 4.526, "hse06": 5.594, "dielectric_dependent_pbe0": 6.3, "dielectric_dependent_pbe0_with_vibrations": 6.011}, "cations": {"Hf": {"anions_around": 6.531, "median_bond_angstrom": 2.115}, "Lu": {"anions_around": 7.25, "median_bond_angstrom": 2.261}}, "largest_force_left_ev_angstrom": 0.029, "structure_from_learned_potential": {"lattice_angstrom": [[11.225, 0.0, 0.0], [0.0, 11.225, 0.0], [0.0, 0.0, 11.225]], "sites_fractional": [["O", 0.5697, 0.3451, 0.7428], ["Lu", 0.3052, 0.9119, 0.5048], ["O", 0.6666, 0.3655, 0.4548], ["O", 0.543, 0.8558, 0.9035], ["Hf", 0.5661, 0.7018, 0.619], ["Hf", 0.884, 0.1666, 0.1793], ["Hf", 0.422, 0.4426, 0.1202], ["Hf", 0.5936, 0.9704, 0.3051], ["Hf", 0.4458, 0.7103, 0.3574], ["Hf", 0.757, 0.7696, 0.8308], ["O", 0.6642, 0.8423, 0.6976], ["O", 0.7177, 0.9022, 0.421], ["O", 0.0858, 0.9715, 0.7785], ["O", 0.4572, 0.8504, 0.6279], ["O", 0.2367, 0.4719, 0.4655], ["O", 0.0897, 0.6463, 0.1973], ["O", 0.5283, 0.1041, 0.8883], ["Hf", 0.2827, 0.3324, 0.5939], ["O", 0.4978, 0.024, 0.1545], ["O", 0.2912, 0.3792, 0.9176], ["O", 0.9088, 0.0253, 0.5574], ["O", 0.0342, 0.4278, 0.3019], ["O", 0.8123, 0.3222, 0.2222], ["Hf", 0.1802, 0.5026, 0.8373], ["O", 0.7117, 0.6277, 0.9436], ["O", 0.2707, 0.0595, 0.1062], ["O", 0.3372, 0.8311, 0.0267], ["O", 0.9237, 0.7536, 0.7625], ["O", 0.8082, 0.9501, 0.8424], ["O", 0.3906, 0.3336, 0.2987], ["O", 0.2798, 0.4872, 0.686], ["O", 0.0086, 0.0411, 0.116], ["Hf", 0.5981, 0.257, 0.5902], ["Hf", 0.797, 0.0618, 0.6914], ["Hf", 0.0413, 0.4834, 0.1283], ["O", 0.2, 0.2128, 0.2263], ["O", 0.5972, 0.6228, 0.4373], ["O", 0.0779, 0.9331, 0.4064], ["O", 0.7313, 0.6208, 0.7083], ["Hf", 0.7447, 0.7163, 0.3467], ["O", 0.4084, 0.5597, 0.2744], ["Hf", 0.204, 0.3724, 0.3213], ["O", 0.6138, 0.0814, 0.6515], ["O", 0.9045, 0.8069, 0.3026], ["O", 0.8433, 0.1705, 0.0076], ["O", 0.0399, 0.3971, 0.8084], ["O", 0.5125, 0.6237, 0.7717], ["Hf", 0.9325, 0.3046, 0.93], ["Hf", 0.9165, 0.6336, 0.6183], ["O", 0.4086, 0.2606, 0.0809], ["Lu", 0.8585, 0.3995, 0.3915], ["Hf", 0.6622, 0.4901, 0.8281], ["Hf", 0.4037, 0.0004, 0.9962], ["O", 0.314, 0.1489, 0.9178], ["O", 0.0964, 0.1747, 0.9108], ["Hf", 0.2237, 0.6269, 0.5625], ["Hf", 0.109, 0.793, 0.7787], ["O", 0.1168, 0.2372, 0.6616], ["Hf", 0.4539, 0.2694, 0.8791], ["O", 0.2583, 0.7404, 0.3988], ["O", 0.2065, 0.798, 0.629], ["Hf", 0.5203, 0.9606, 0.7539], ["Lu", 0.9716, 0.0198, 0.9305], ["O", 0.5984, 0.774, 0.2552], ["O", 0.8888, 0.4667, 0.5801], ["O", 0.3624, 0.2258, 0.7159], ["Hf", 0.392, 0.151, 0.2516], ["Hf", 0.5189, 0.4411, 0.3828], ["O", 0.9632, 0.2679, 0.4975], ["O", 0.4604, 0.8855, 0.3929], ["Hf", 0.0816, 0.1287, 0.5037], ["O", 0.5295, 0.125, 0.3672], ["O", 0.1159, 0.5752, 0.9885], ["Hf", 0.424, 0.7147, 0.9082], ["Hf", 0.9348, 0.3164, 0.6665], ["O", 0.8, 0.5631, 0.2733], ["Hf", 0.2143, 0.2432, 0.0422], ["Hf", 0.0833, 0.7568, 0.338], ["Hf", 0.2123, 0.103, 0.7706], ["O", 0.9088, 0.1667, 0.7838], ["O", 0.2179, 0.0503, 0.5946], ["O", 0.3463, 0.9643, 0.8087], ["O", 0.8945, 0.4595, 0.0287], ["Hf", 0.8807, 0.9662, 0.3844], ["O", 0.0654, 0.8302, 0.9594], ["O", 0.4124, 0.5972, 0.0308], ["Hf", 0.1423, 0.0262, 0.2388], ["O", 0.2875, 0.0401, 0.3497], ["O", 0.2508, 0.6949, 0.8575], ["O", 0.4095, 0.6464, 0.5329], ["O", 0.0497, 0.6544, 0.4844], ["Hf", 0.1771, 0.7415, 0.0555], ["O", 0.208, 0.2456, 0.4509], ["O", 0.9934, 0.1168, 0.3302], ["O", 0.5629, 0.4115, 0.9681], ["O", 0.774, 0.0481, 0.2563], ["O", 0.2286, 0.4261, 0.1439], ["O", 0.8066, 0.3881, 0.8176], ["O", 0.7724, 0.2339, 0.6242], ["Lu", 0.7312, 0.4767, 0.1197], ["O", 0.0907, 0.6139, 0.7055], ["O", 0.5784, 0.4261, 0.2138], ["O", 0.1622, 0.8538, 0.1974], ["O", 0.0393, 0.3021, 0.0825], ["O", 0.8098, 0.7112, 0.5092], ["O", 0.4493, 0.3457, 0.5239]]}, "structure_after_r2scan": {"lattice_angstrom": [[10.712, 0.2, 0.405], [0.2, 11.092, 0.099], [0.405, 0.099, 11.676]], "sites_fractional": [["O", 0.5601, 0.3777, 0.7393], ["Lu", 0.3242, 0.9014, 0.4951], ["O", 0.691, 0.3779, 0.4825], ["O", 0.5449, 0.8681, 0.8865], ["Hf", 0.584, 0.7153, 0.6152], ["Hf", 0.8684, 0.1738, 0.1915], ["Hf", 0.4168, 0.4399, 0.1089], ["Hf", 0.6035, 0.9381, 0.2689], ["Hf", 0.4318, 0.6554, 0.3638], ["Hf", 0.7399, 0.7942, 0.8369], ["O", 0.6767, 0.8589, 0.6935], ["O", 0.703, 0.8754, 0.4094], ["O", 0.0834, 0.9811, 0.7909], ["O", 0.4777, 0.8716, 0.6001], ["O", 0.2375, 0.4805, 0.4742], ["O", 0.1058, 0.637, 0.2071], ["O", 0.5361, 0.1099, 0.8692], ["Hf", 0.2981, 0.3395, 0.5873], ["O", 0.5077, 0.0104, 0.1298], ["O", 0.2767, 0.377, 0.9151], ["O", 0.8878, 0.0076, 0.5594], ["O", 0.0432, 0.419, 0.3181], ["O", 0.7642, 0.3024, 0.2837], ["Hf", 0.1722, 0.5082, 0.8458], ["O", 0.6498, 0.6549, 0.9483], ["O", 0.2715, 0.0599, 0.1044], ["O", 0.3324, 0.8421, 0.0044], ["O", 0.9194, 0.775, 0.7568], ["O", 0.7971, 0.9628, 0.8566], ["O", 0.427, 0.3123, 0.2715], ["O", 0.2841, 0.4885, 0.6896], ["O", 0.001, 0.0442, 0.1226], ["Hf", 0.5984, 0.2753, 0.6046], ["Hf", 0.8, 0.0694, 0.7002], ["Hf", 0.0115, 0.491, 0.1538], ["O", 0.2023, 0.2137, 0.2326], ["O", 0.6059, 0.5724, 0.356], ["O", 0.0729, 0.9321, 0.3989], ["O", 0.7412, 0.6313, 0.7339], ["Hf", 0.7573, 0.6996, 0.3464], ["O", 0.3608, 0.5294, 0.2718], ["Hf", 0.2299, 0.3865, 0.32], ["O", 0.6216, 0.0929, 0.6379], ["O", 0.9136, 0.7979, 0.3258], ["O", 0.8218, 0.1799, 0.0287], ["O", 0.0272, 0.4054, 0.8274], ["O", 0.5075, 0.6444, 0.7627], ["Hf", 0.9124, 0.3196, 0.9521], ["Hf", 0.9087, 0.6384, 0.6287], ["O", 0.4082, 0.255, 0.0627], ["Lu", 0.8866, 0.3646, 0.4294], ["Hf", 0.6483, 0.4988, 0.8298], ["Hf", 0.4117, 0.0054, 0.9822], ["O", 0.305, 0.1511, 0.9117], ["O", 0.0801, 0.1875, 0.9301], ["Hf", 0.221, 0.6273, 0.5795], ["Hf", 0.1062, 0.8006, 0.7881], ["O", 0.1466, 0.262, 0.6809], ["Hf", 0.4453, 0.2774, 0.8706], ["O", 0.2578, 0.7314, 0.4199], ["O", 0.2191, 0.7993, 0.6386], ["Hf", 0.5175, 0.9762, 0.7344], ["Lu", 0.9591, 0.0283, 0.9436], ["O", 0.6787, 0.7626, 0.2021], ["O", 0.914, 0.4644, 0.5941], ["O", 0.3934, 0.2261, 0.7016], ["Hf", 0.3941, 0.1372, 0.2347], ["Hf", 0.5904, 0.3848, 0.3385], ["O", 0.9883, 0.2426, 0.5291], ["O", 0.4668, 0.8278, 0.3425], ["Hf", 0.1174, 0.1182, 0.4748], ["O", 0.5189, 0.0809, 0.3433], ["O", 0.0953, 0.5697, 0.0014], ["Hf", 0.4353, 0.7128, 0.9155], ["Hf", 0.9513, 0.3148, 0.6915], ["O", 0.8529, 0.571, 0.2494], ["Hf", 0.2027, 0.2456, 0.0505], ["Hf", 0.0948, 0.7495, 0.3403], ["Hf", 0.2083, 0.1111, 0.7699], ["O", 0.9138, 0.1662, 0.795], ["O", 0.2205, 0.0469, 0.5924], ["O", 0.3424, 0.9717, 0.7959], ["O", 0.864, 0.4751, 0.0421], ["Hf", 0.8706, 0.9635, 0.3954], ["O", 0.0589, 0.8272, 0.9651], ["O", 0.3696, 0.613, 0.0479], ["Hf", 0.1351, 0.02, 0.2308], ["O", 0.2722, 0.0374, 0.3526], ["O", 0.2502, 0.6888, 0.8637], ["O", 0.4369, 0.6438, 0.5356], ["O", 0.0397, 0.671, 0.4998], ["Hf", 0.1803, 0.7285, 0.0555], ["O", 0.2319, 0.2554, 0.4484], ["O", 0.978, 0.1232, 0.3338], ["O", 0.5232, 0.4301, 0.949], ["O", 0.7721, 0.0326, 0.2574], ["O", 0.2209, 0.4149, 0.1393], ["O", 0.7926, 0.3878, 0.8342], ["O", 0.7799, 0.2456, 0.646], ["Lu", 0.7131, 0.5852, 0.1135], ["O", 0.0822, 0.6174, 0.7163], ["O", 0.59, 0.4531, 0.1684], ["O", 0.1705, 0.8458, 0.1966], ["O", 0.0083, 0.3065, 0.1094], ["O", 0.7556, 0.6708, 0.522], ["O", 0.4687, 0.3347, 0.4926]]}, "run_times": ["r²SCAN and HSE06 on the channel in our DFT code, 2 runs (3 to 12 atoms): 17 to 235 s each on 16 vCPUs (AMD EPYC, Intel Xeon).", "melt, quench and vibrations of the glass with PET-MAD, 6 runs (106 atoms): 2,102 to 2,278 s each on 4 vCPUs (AMD EPYC).", "r²SCAN relaxation of the glass in our DFT code, 6 runs (106 atoms): 373 to 878 s each on 16 vCPUs (AMD EPYC, Intel Xeon).", "levels of the glass in our DFT code, once with HSE06 and twice with dielectric-dependent PBE0, 6 runs (106 atoms): 499 to 894 s each on 16 vCPUs (AMD EPYC, Intel Xeon).", "melt and quench of the film with PET-MAD, 16 runs (145 atoms): 1,358 to 2,782 s each on 4 vCPUs (AMD EPYC, Intel Xeon).", "relaxation of the sheet on the film with PET-MAD and D3, 16 runs (181 atoms): 408 to 820 s each on 4 vCPUs (AMD EPYC, Intel Xeon).", "r²SCAN+rVV10 relaxation of the stack in our DFT code, 16 runs (181 atoms): 124 to 483 s each on 16 vCPUs (AMD EPYC, Intel Xeon)."]}